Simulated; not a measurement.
{"series": "surface segregation, as the cover changes (dopant: In; crystal: Si; face: (001)-2×1; strain: strained by +3.0% in its plane)", "what_changes": "the cover", "about": "These values are gathered from the members' own records, and the series may have further members that aren't given here. A pair of members is compared in the methods that have both. The methods disagree on it if two put it in opposite orders, each by more than any stated margin, and it's otherwise too close to tell if one is within that margin. Signs are counted likewise. A percentage is null where the mean size is within the margin. Agreement between methods doesn't show that they're right.", "quantities": [{"quantity": "the segregation energy from a deep layer to the lowest site in the outermost layer of the atoms that it replaces, with any cover left in place, in eV", "methods_and_checks": ["Plane-wave PAW DFT on slabs in the DFT code, with no zero-point terms. The structures were relaxed with r²SCAN+rVV10, and any other method is a single point on those. This sort of step missed our check against measurements. Against 6 measured segregation enthalpies on Si(001) and Ge(001), r²SCAN+rVV10 was off by 0.29 eV on average (53% of their mean size), and too low in 4. On the same structures the error was 0.30 eV (53%) in HSE06-D3(BJ), 0.26 eV (47%) in rev-vdW-DF2, 0.28 eV (51%) in RPBE. Of 9 differences over 0.3 eV between those cases, r²SCAN+rVV10 had the right sign in 8, and was off by 0.39 eV (72%) on average. The references are all one laboratory's, from growth that may not have reached equilibrium, and no compound was checked. RPBE has no dispersion term, so can put a state that dispersion binds, as it does a large adsorbed molecule, far too high. The methods' agreement is therefore also counted without it. "], "members": [{"member": "H", "note": "The program warned of one of its states in HSE06-D3(BJ).", "r²SCAN+rVV10": 0.09, "HSE06-D3(BJ)": 0.15, "rev-vdW-DF2": -0.01, "RPBE": -0.07}, {"member": "none", "note": "Its own record lists a doubt. In one of its states a bare dimer is flat, and the methods disagree on what that costs. Its deep reference's carrier is trapped far from the dopant, so the value depends on that depth. The program warned of one of its states in HSE06-D3(BJ).", "r²SCAN+rVV10": -1.63, "HSE06-D3(BJ)": -1.74, "rev-vdW-DF2": -1.59, "RPBE": -1.7}], "agreement": {"margin": 0.03, "all methods but RPBE": {"on_each_member's_sign": {"agree": 1, "disagree": 0, "too_close_to_tell": 1}, "on_each_pair's_order": {"agree": 1, "disagree": 0}}, "all methods": {"on_each_member's_sign": {"agree": 1, "disagree": 1}, "on_each_pair's_order": {"agree": 1, "disagree": 0}}, "HSE06-D3(BJ) against r²SCAN+rVV10": {"on_each_member's_sign": {"agree": 2, "disagree": 0}, "on_each_pair's_order": {"agree": 1, "disagree": 0}, "mean_difference": -0.025, "mean_absolute_difference_as_percent_of_the_mean_size": 9.9, "mean_absolute_difference_in_changes_between_members_as_percent_of_their_mean_size": 9.9}, "rev-vdW-DF2 against r²SCAN+rVV10": {"on_each_member's_sign": {"agree": 1, "disagree": 0, "too_close_to_tell": 1}, "on_each_pair's_order": {"agree": 1, "disagree": 0}, "mean_difference": -0.03, "mean_absolute_difference_as_percent_of_the_mean_size": 8.1, "mean_absolute_difference_in_changes_between_members_as_percent_of_their_mean_size": 8.1}, "RPBE against r²SCAN+rVV10": {"on_each_member's_sign": {"agree": 1, "disagree": 1}, "on_each_pair's_order": {"agree": 1, "disagree": 0}, "mean_difference": -0.115, "mean_absolute_difference_as_percent_of_the_mean_size": 13.4, "mean_absolute_difference_in_changes_between_members_as_percent_of_their_mean_size": 5.2}}}, {"quantity": "the segregation energy from a deep layer to the lowest site in the second outermost layer of the atoms that it replaces, with any cover left in place, in eV", "methods_and_checks": ["Plane-wave PAW DFT on slabs in the DFT code, with no zero-point terms. The structures were relaxed with r²SCAN+rVV10, and any other method is a single point on those. This sort of step missed our check against measurements. Against 6 measured segregation enthalpies on Si(001) and Ge(001), r²SCAN+rVV10 was off by 0.29 eV on average (53% of their mean size), and too low in 4. On the same structures the error was 0.30 eV (53%) in HSE06-D3(BJ), 0.26 eV (47%) in rev-vdW-DF2, 0.28 eV (51%) in RPBE. Of 9 differences over 0.3 eV between those cases, r²SCAN+rVV10 had the right sign in 8, and was off by 0.39 eV (72%) on average. The references are all one laboratory's, from growth that may not have reached equilibrium, and no compound was checked. RPBE has no dispersion term, so can put a state that dispersion binds, as it does a large adsorbed molecule, far too high. The methods' agreement is therefore also counted without it. "], "members": [{"member": "H", "r²SCAN+rVV10": -0.11, "HSE06-D3(BJ)": -0.09, "rev-vdW-DF2": -0.15, "RPBE": -0.16}, {"member": "none", "note": "Its own record lists a doubt. In one of its states a bare dimer is flat, and the methods disagree on what that costs. Its deep reference's carrier is trapped far from the dopant, so the value depends on that depth. The program warned of one of its states in HSE06-D3(BJ) and rev-vdW-DF2.", "r²SCAN+rVV10": -0.91, "HSE06-D3(BJ)": -0.97, "rev-vdW-DF2": -0.82, "RPBE": -0.9}], "agreement": {"margin": 0.03, "all methods but RPBE": {"on_each_member's_sign": {"agree": 2, "disagree": 0}, "on_each_pair's_order": {"agree": 1, "disagree": 0}}, "all methods": {"on_each_member's_sign": {"agree": 2, "disagree": 0}, "on_each_pair's_order": {"agree": 1, "disagree": 0}}, "HSE06-D3(BJ) against r²SCAN+rVV10": {"on_each_member's_sign": {"agree": 2, "disagree": 0}, "on_each_pair's_order": {"agree": 1, "disagree": 0}, "mean_difference": -0.02, "mean_absolute_difference_as_percent_of_the_mean_size": 7.8, "mean_absolute_difference_in_changes_between_members_as_percent_of_their_mean_size": 10.0}, "rev-vdW-DF2 against r²SCAN+rVV10": {"on_each_member's_sign": {"agree": 2, "disagree": 0}, "on_each_pair's_order": {"agree": 1, "disagree": 0}, "mean_difference": 0.025, "mean_absolute_difference_as_percent_of_the_mean_size": 12.7, "mean_absolute_difference_in_changes_between_members_as_percent_of_their_mean_size": 16.3}, "RPBE against r²SCAN+rVV10": {"on_each_member's_sign": {"agree": 2, "disagree": 0}, "on_each_pair's_order": {"agree": 1, "disagree": 0}, "mean_difference": -0.02, "mean_absolute_difference_as_percent_of_the_mean_size": 5.9, "mean_absolute_difference_in_changes_between_members_as_percent_of_their_mean_size": 7.5}}}]}